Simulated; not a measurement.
{"formula": "Rb2CuHgCl5", "space_group": "Cmc2_1", "property": "orbital make-up of the electronic states", "method": {"name": "r²SCAN+rVV10, with Löwdin's projections of the states", "program": "our DFT code", "known_error": "In our tests on 61 crystals, our DFT code and VASP agreed within 0.05 eV on a centre and 1 point on a share nine times in ten, but another choice of orbitals often changes a share by 10 to 60% of itself, and typically moves a centre by 0.1 eV, or by 0.3 for an early metal's d and 0.7 for a metal's p."}, "notes": ["Our DFT code projects the states on free atoms' orbitals, made orthogonal by Löwdin's method, and our own script averages over energy, so counts and shares are approximate.", "A shell's centre is the mean energy of the middle 80% of its filled states, over all its element's atoms, and its marks are the means around their 10% and 90% points. Its count includes its share of the bonds, so a formally empty shell has one too.", "Energies are from the valence-band top, and states are counted down to −12 eV, or −17 for Rb 4p, Hg 5d and Cl 3p. A shell may have gaps between its marks, so its centre is a mean and needn't be a level. Weight in a distant band can pull a mark far out, and the centre too.", "The shares of the highest filled and the lowest empty state are means over any states that are degenerate with them. Those within 0.3 eV can differ, since a flatter band nearby can outweigh that state.", "These states are calculated without spin–orbit coupling, which would split Hg 5d and Rb 4p.", "The remaining notes are on the crystal's structure and ground state.", "r²SCAN binds monovalent Cu in halides too weakly against divalent Cu and the metal, by 0.3 to 0.5 eV for each Cu atom in our tests against measurement. So it makes the real CuCl, CuBr and CuI unstable, and halides with less Cu too stable.", "r²SCAN+rVV10 puts Cu's and Ag's filled d levels too high, so such a compound's gap is typically 1 to 2 eV too narrow, and can close."], "caution": "Some of these results are doubtful; see the notes after them.", "values": {"filled_shells": {"Rb 4p": {"electrons_per_atom": 6.0, "centre_eV": -10.73, "lower_mark_eV": -10.9, "upper_mark_eV": -10.6}, "Cu 3d": {"electrons_per_atom": 9.8, "centre_eV": -0.64, "lower_mark_eV": -2.5, "upper_mark_eV": -0.2}, "Hg 5d": {"electrons_per_atom": 10.0, "centre_eV": -7.26, "lower_mark_eV": -7.6, "upper_mark_eV": -5.5}, "Cl 3p": {"electrons_per_atom": 5.7, "centre_eV": -3.74, "lower_mark_eV": -5.5, "upper_mark_eV": -2.5}}, "shares_within_0.3_eV_of_the_valence_band_top_percent": {"Cu 3d": 80, "Cl 3p": 18, "the rest": 3}, "shares_within_0.3_eV_of_the_conduction_band_bottom_percent": {"Cl 3p": 30, "Cu 3d": 3, "the rest": 67}, "shares_of_the_highest_filled_state_percent": {"Cu 3d": 77, "Cl 3p": 21, "the rest": 3}, "shares_of_the_lowest_empty_state_percent": {"Cl 3p": 26, "Cu 3d": 4, "the rest": 69}}, "structure": {"cell": {"a": 4.127, "b": 18.187, "c": 13.067}, "sites": [["Rb", "4a", 0, 0.1141, 0], ["Rb", "4a", 0, 0.132, 0.3761], ["Cu", "4a", 0, 0.4448, 0.2674], ["Hg", "4a", 0, 0.2068, 0.6743], ["Cl", "4a", 0, 0.0617, 0.6806], ["Cl", "4a", 0, 0.293, 0.0377], ["Cl", "4a", 0, 0.3119, 0.3195], ["Cl", "4a", 0, 0.346, 0.6866], ["Cl", "4a", 0, 0.4956, 0.9167]], "relaxed_in": "r²SCAN+rVV10", "starting_structure": "a calculated one from the Alexandria database"}, "ground_state": {"method": "r²SCAN+rVV10", "program": "our DFT code", "energy_above_hull_meV_per_atom": 33, "magnetic_order": "none"}, "notes_on_the_results": {"notes": ["The highest energy at which Rb 4p holds most of the states is −10.53 eV, and the next band begins 2.85 eV above that.", "The rest of the states lies in shells that aren't named, such as most elements' outer s, or in no orbital, as between the atoms. At the conduction-band bottom it is so large that the named shells are a poor description. Most metals' empty p shells aren't projected on, so their neighbours' counts and shares take in part of that weight."]}, "run_times": {"this_property": ["Our DFT code, r²SCAN+rVV10 single point with density of states (18 atoms, 147 k-points, 980-point k-mesh for the density of states): 3.4 min on 16 vCPUs (Intel Xeon)."]}}